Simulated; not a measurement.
{"formula": "In7GaO12", "space_group": "C2/c", "property": "point defect", "of": {"defect": "O vacancy", "site": ["O", "8f", 0.1269, 0.3665, 0.0392]}, "method": {"name": "HSE06 supercell at one k-point, with the atoms held where r²SCAN left them after a search in PBEsol, and corrected for its size", "program": "VASP 6.6.1, with our DFT code for the band gap and the permittivities, and pydefect 0.10.1 for the correction", "known_error": "Seven anion vacancies' levels were 0.5 eV from measured ones on average."}, "notes": ["The remaining notes are on the crystal's structure and ground state.", "The gap of an oxide of Zn, Cd, In or tetravalent Sn in r²SCAN is often half the real one."], "caution": "Some of these results are doubtful; see the notes after them.", "values": {"host_band_gap_eV": 2.66, "stable_charges": [2, 1, 0], "further_charges_may_be_stable": true, "transition_levels": [{"charges": "+2/+1", "above_valence_band_eV": 2.56, "below_conduction_band_eV": 0.1, "kind": "shallow donor"}, {"charges": "+1/0", "above_valence_band_eV": 2.63, "below_conduction_band_eV": 0.02, "kind": "shallow donor"}]}, "structure": {"cell": {"a": 14.171, "b": 10.045, "c": 10.043, "beta": 134.84}, "sites": [["In", "4a", 0, 0, 0], ["In", "4e", 0, 0.2204, 0.25], ["In", "4e", 0, 0.7093, 0.25], ["In", "8f", 0.2148, 0.2512, 0.7178], ["In", "8f", 0.2446, 0.4973, 0.5299], ["Ga", "4b", 0, 0.5, 0], ["O", "8f", 0.0841, 0.3729, 0.4545], ["O", "8f", 0.098, 0.1341, 0.7419], ["O", "8f", 0.1269, 0.3665, 0.0392], ["O", "8f", 0.1336, 0.4155, 0.7617], ["O", "8f", 0.1346, 0.1396, 0.2293], ["O", "8f", 0.1398, 0.0983, 0.5065]], "relaxed_in": "r²SCAN", "starting_structure": "an ordered model of a disordered alloy, made by putting other elements into a structure from the Materials Project or the Crystallography Open Database and relaxing it with the learned potential PET-OMat"}, "ground_state": {"method": "r²SCAN", "program": "our DFT code", "energy_above_hull_meV_per_atom": 19, "magnetic_order": "none"}, "notes_on_the_results": {"notes": ["Charges from +2 to 0 were calculated, in a supercell of 80 atoms whose images lie 10.0 Å apart. There, at one mean-value k-point, away from Γ, VASP relaxed eight defect structures with PBEsol, and then, with r²SCAN, the best at each charge that the defect held. A relaxation stops, often at its first step in the second functional, once it is predicted to gain under 4 meV more in the first or 8 meV in the second, and that gain is counted. One that runs out of steps may have up to 50 meV left. The size correction (after Kumagai and Oba) uses a static permittivity of 10.8 to 11.0 by axis. Of three sites it is on the one that is lowest at a charge of +2, by 0.12 and 0.43 eV in PBEsol. Its other charges were started only there, and on another site its levels may differ. Of the six sites that O has, only three were calculated.", "VASP then ran HSE06 on three of the defect's structures and on the perfect cell, with the atoms held. Those are the states that were stable in r²SCAN or might become so, and the hybrid hasn't tested any other charge. The valence-band top is the perfect cell's highest level, moved by r²SCAN's step from its k-point to the true top, and the gap of 2.7 eV is HSE06's by our DFT code.", "As the Fermi level rises through the gap, the defect's charge goes from +2 to +1, then 0. (+2/+1) is shallow: no deeper state of its electron was found, and a hydrogen-like model with a calculated band mass of 0.21 free-electron masses binds it by roughly 0.097 eV. (+1/0) is shallow: no deeper state of its electron was found, and a hydrogen-like model with a calculated band mass of 0.21 free-electron masses binds it by roughly 0.024 eV. No negative state was found to be stable in the gap.", "Counting from the valence-band top, the study from r²SCAN's energies, in the same gap, has (+2/+1) shallow, about 0.097 eV from the conduction-band bottom by a hydrogen-like model; (+1/0) shallow, about 0.024 eV from the conduction-band bottom by a hydrogen-like model. Not all of that study's levels are settled.", "At a charge of +2, its nearest Ga (at first 2.05 Å away) moves about 0.25 Å outwards, and its 3 nearest In (at first 2.16 to 2.21 Å away) move about 0.2 Å outwards.", "No run was made at a negative charge, since the search stops where PBEsol shows no level of the defect's own for more electrons, so such a state isn't ruled out.", "A shallow level's depth isn't the hybrid's own, since the model takes its mass and permittivity from the study in r²SCAN. HSE06 often makes so wide a gap too narrow, by a few tenths of an eV or, in the widest, by over 2 eV, so levels may lie further from one edge or both than is given, and one just inside the true gap may be missed."]}, "run_times": {"this_property": ["Our DFT code, r²SCAN single point (40 atoms, 24 k-points): 13 s on 4 vCPUs (AMD EPYC).", "Our DFT code, HSE06 single point with band energies (40 atoms, 3×3×3 k-mesh, bands at 3 k-points): 5.2 min on 32 vCPUs (AMD EPYC).", "Our DFT code, r²SCAN single point with band energies (40 atoms, 32 k-points, bands at 4 k-points): 14 s on 16 vCPUs (AMD EPYC).", "Our DFT code, r²SCAN DFPT Γ-point phonons, permittivity and Born charges with their ground state (40 atoms, 3×3×3 k-mesh, further k-points of its own for the field's response): 6.8 min on 16 vCPUs (AMD EPYC).", "pydefect, finite-size charge corrections, 12 runs: 2 to 3 s each on 4 vCPUs (AMD EPYC), summing to 31 s.", "Its runs, timed or not, include those on the perfect crystal, and the semilocal search for the defect's structures."]}}